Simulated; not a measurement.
{"formula": "LaInO3", "space_group": "Pnma", "property": "relaxed structure and ground state", "method": {"name": "PBE0", "program": "dft", "in_general": "The crystal is relaxed with density functional theory in a plane-wave PAW code, using PBE0, a hybrid functional with a quarter of exact exchange, with spin. DFT starts from a learned potential's guess (PET-MAD or PET-OMat) where that lies near the starting structure, and from the starting structure too where the guess goes far. A few collinear magnetic orders are tried wherever a moment survives, and the relaxation keeps the starting symmetry unless such an order lowers it. All this is at 0 K, for perfectly ordered crystals, without zero-point energy, spin–orbit coupling, a Hubbard U or long-range dispersion forces. Here r²SCAN relaxes each crystal first and searches its magnetic orders. PBE0 then relaxes it again on a coarser k-mesh, and its energy is corrected to the usual mesh by the change that r²SCAN shows between the two. In HSE06, where we tested it, that leaves an error of about 2 meV per atom in an insulator, and up to 20 in a metal. Where both functionals give a crystal no moments and a gap of over 0.15 eV, and r²SCAN shows that the coarser mesh displaces its structure, that is corrected in the same way."}, "structure": {"cell": {"a": 5.94, "b": 8.239, "c": 5.717}, "sites": [["La", "4c", 0.0544, 0.25, 0.4838], ["In", "4a", 0, 0, 0], ["O", "4c", 0.4537, 0.25, 0.6144], ["O", "8d", 0.1983, 0.5607, 0.6964]], "relaxed_in": "PBE0", "starting_structure": "a measured one from the Crystallography Open Database", "before_relaxation": {"space_group": "Pnma", "cell": {"a": 5.94, "b": 8.216, "c": 5.723}, "sites": [["La", "4c", 0.0551, 0.25, 0.4831], ["In", "4a", 0, 0, 0], ["O", "4c", 0.471, 0.25, 0.615], ["O", "8d", 0.209, 0.5623, 0.692]]}}, "values": {"volume_Å3_per_atom": 13.99, "density_g_per_cm3": 7.16, "formation_energy_eV_per_atom": -2.631, "band_gap_eV": 5.06, "least_direct_gap_eV": 5.06, "magnetic_order": "none"}, "measured": ["Measured at 295 K: a = 5.940 Å, b = 8.216 Å and c = 5.723 Å (Park et al., Acta Crystallographica C, 2003; COD 2013696). The relaxed volume is 0.2% larger. In the measured cell, the relaxed fractional coordinates put every atom within 0.11 Å of its measured place."], "notes_on_the_results": {"notes": ["Relaxed LaInO₃: space group Pnma, 20 atoms in the primitive cell, 13.99 Å³ per atom, 7.16 g/cm³", "Neighbours: La has 8 O at 2.37 to 2.96 Å [1 more O at 3.47 Å]. In has 6 O (2 at 2.16, 2 at 2.17 and 2 at 2.18 Å) [InO₆ octahedron]. O1 has 2 In at 2.18 Å and 2 La at 2.37 and 2.49 Å. O2 has 2 In at 2.16 and 2.17 Å (144° apart) and 3 La (1 at 2.40, 1 at 2.70 and 1 at 2.96 Å). The shortest La–In distance is 3.36 Å and La–La 4.00 Å.", "Formation energy: −2.631 eV per atom, from double hcp La (space group P6_3/mmc), tetragonal In (space group I4/mmm) and O₂ molecules.", "Magnetism: no moments.", "r²SCAN had relaxed the crystal to 14.08 Å³ per atom.", "Band gap (PBE0): 5.06 eV, direct, at Γ. On this structure r²SCAN's gap is 3.53 eV, and direct."]}, "run_times": {"this_calculation": ["r²SCAN single point (20 atoms, 36 k-points, spin-polarised): 3 s on one H100 GPU.", "r²SCAN single point, 3 runs (20 atoms): from 6 s (18 k-points) to 24 s (150 k-points) on 4 vCPUs, summing to 46 s.", "r²SCAN relaxation (20 atoms, 36 k-points, 6 steps): 4 s on one H100 GPU.", "PBE0 relaxation (20 atoms, 18 k-points, 5 steps): 37 s on 16 vCPUs (AMD EPYC).", "r²SCAN single point with band energies (20 atoms, 36 k-points, bands at 72 k-points): 8 s on 16 vCPUs (AMD EPYC).", "r²SCAN single point with band energies (20 atoms, 36 k-points, bands at 4 k-points): 12 s on 4 vCPUs (AMD EPYC).", "PBE0 single point with band energies (20 atoms, 24 k-points, bands at 2 k-points): 19 s on 16 vCPUs (AMD EPYC).", "Together these used 21 vCPU-minutes and 6 s of an H100."]}}